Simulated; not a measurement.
{"formula": "InNpO4(OH)2", "space_group": "P-1", "property": "refractive index and optical absorption", "method": {"name": "r²SCAN by independent particles, moved to HSE06's gap, without excitons, local fields, phonons or spin–orbit coupling", "program": "our DFT code", "known_error": "In our tests on 54 crystals with direct gaps over 1.2 eV, it missed the refractive index measured below the gap by 3% on average, while Abbe numbers were about a quarter too high, and absorption near the edge was often only half the measured."}, "notes": ["The onsets share the error of HSE06's gap. In our three tests on gaps that end in an empty f level, HSE06 without spin–orbit coupling lay 0 to 1.1 eV above the measured optical gap.", "Coordinates of k are in the reciprocal axes of the conventional cell.", "The remaining notes are on the crystal's structure and ground state.", "Where empty 5f levels set the gap, that in r²SCAN can be far narrower than a hybrid functional's, and we haven't tested it against measurement.", "With spin–orbit coupling a gap in r²SCAN is usually too narrow, so it needn't be nearer the real one than the gap without."], "caution": "Some of these results are doubtful; see the notes after them.", "structure": {"cell": {"a": 5.058, "b": 5.182, "c": 5.702, "alpha": 63.04, "beta": 67.53, "gamma": 64.31}, "sites": [["In", "1a", 0, 0, 0], ["Np", "1h", 0.5, 0.5, 0.5], ["O", "2i", 0.0783, 0.7576, 0.7574], ["O", "2i", 0.2665, 0.5828, 0.2667], ["O", "2i", 0.396, 0.1388, 0.7312], ["H", "2i", 0.1066, 0.2603, 0.2381]], "relaxed_in": "r²SCAN", "starting_structure": "a calculated one from the Alexandria database"}, "values": {"refractive_index_at_long_wavelengths": 2.01, "electronic_permittivity": 4.04, "refractive_index_at_589_nm": 2.07, "refractive_index_at_589_nm_by_polarisation": {"at 56° from c": 1.84, "at 21° from a": 2.17, "another way at 56° from c": 2.2}, "birefringence_at_long_wavelengths": 0.328, "birefringence_at_589_nm": 0.359, "abbe_number": 21, "onset_of_direct_absorption_at_1_per_μm_eV": 3.35, "onset_above_band_gap_eV": 0.22, "onset_of_direct_absorption_at_10_per_μm_eV": 4.21, "direct_absorption_at_589_nm_per_μm": 0, "efficiency_of_an_ideal_solar_cell_0.5_μm_thick_by_direct_absorption_percent": 1.6}, "ground_state": {"method": "r²SCAN", "program": "our DFT code", "energy_above_hull_meV_per_atom": 63, "magnetic_order": "none"}, "repeats": [{"of": "an absorption spectrum", "report": ["Optical spectrum by independent particles, in VASP with r²SCAN, on the structure that r²SCAN relaxed in our DFT code, without excitons, local fields, phonons or spin–orbit coupling. It takes from our DFT code what the highest bands add to ε₁. VASP's own direct gap at our DFT code's k-point is 1.34 eV, against 1.33 in our DFT code. VASP's spectrum is moved to the first run's gaps in HSE06, which weren't repeated here.", "It gives: Kane energy of the transition across the least direct gap, 0.00 eV; photon energy at which absorption reaches 1 per μm, 3.37 eV; height of the onset of absorption above the band gap, 0.24 eV; absorption coefficient at 589 nm, 0.00 per μm; spread of the onset of absorption between polarisations, 0.51 eV; refractive index at 589 nm, 2.08; birefringence at 589 nm, 0.354; electronic permittivity by independent particles, 4.07; Abbe number, 21.1; long-wave birefringence by independent particles, 0.322; limiting solar efficiency of a film 500 nm thick, 1.6%."]}], "notes_on_the_results": {"notes": ["Every transition is moved up by 1.80 eV, which makes the least direct gap 3.13 eV, as in HSE06. That is also its band gap.", "The transition across r²SCAN's least direct gap, at the zone-boundary point k = (0.5, 0.5, 0.5), is forbidden or nearly so: its Kane energy 2|p|²/m is under 0.01 eV. No transition at that point up to 3.0 eV higher has a mean Kane energy of 1 eV.", "Some polarisation reaches 1 per μm at 3.30 eV, and at 3.81 eV all of them do, a spread of 0.51 eV. The first polarisation lies nearly perpendicular to the ac plane and the last at 51° from c, 62° apart. In between, the strongest absorption falls back to 1.9 per μm, at 3.72 eV.", "Up to 10 eV, the mean ε₂, smoothed by 0.1 eV, has peaks of 4.5 at 4.7 eV, 4.0 at 7.2 eV and 4.9 at 8.7 eV.", "Sunlight (AM1.5G) offers 1.2 mA/cm² above the band gap of 3.13 eV, of which a film 500 nm thick on a mirror, with no reflection at its front, absorbs 0.6. With only the radiative loss of a perfect absorber with that gap, a film's efficiency would be 1.6%. That is as uncertain as the absorption near the edge.", "The shift exceeds the gap that it corrects, so the strength of the absorption near the edge is uncertain. With an empty 5f shell, the real absorption can begin far under HSE06's gap. UO₃'s begins about 1 eV under it (Wei et al., Chem. Sci. 16, 6744, 2025), and uranyl salts absorb from 2.5 eV (Skrodzki et al., Sci. Rep. 8, 11629, 2018), though our HSE06 gives UO₂F₂ a gap of 5.0 eV. If p, d or f levels of Np form a band edge, spin–orbit coupling mixes them, which can brighten a weak or forbidden transition, though not one that parity forbids, and can shrink the spread between polarisations. r²SCAN misplaces the f levels of Np, so the transitions from or to them are unreliable.", "Spin–orbit coupling, which is left out, narrows the least direct gap by 0.26 eV, and may move the onsets by as much."]}, "run_times": {"this_property": ["Our DFT code, HSE06 single point with band energies (10 atoms, 150 k-points, bands at 7 k-points): 2.0 min on 16 vCPUs (Intel Xeon).", "Our DFT code, r²SCAN single point with independent-particle optics, 2 runs (10 atoms, 150 k-points): 31 s (1 k-point for the optics, 26 empty bands) and 7.0 min (40 empty bands, k·p interpolation between the k-points) on 4 vCPUs (Intel Xeon).", "Together these used 63 vCPU-minutes."]}}